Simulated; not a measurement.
{"formula": "LiMnC", "space_group": "Fddd", "property": "relaxed structure and formation energy", "method": {"name": "r²SCAN", "program": "dft", "known_error": "On magnetic metals in our tests, it missed measured formation enthalpies by 0.08 eV per atom and volumes by 2% on average. Its competing phases and elements may have used any of our builds. Put on one zero, their energies agreed within 0.13 meV per atom in nine of ten, but about one magnetic run in fifty ended in another state."}, "notes": ["A learned potential took the relaxation's first steps, and DFT finished it. No distortion of lower symmetry was looked for, except any that an order of spins or orbitals brings, so the crystal may be unstable against one.", "The hull is built from a list of measured and predicted phases of these elements, in the same method. Most of those were relaxed by a learned potential and then loosely by DFT, which in a few left the potential's cell as it was.", "In our tests the cohesive energies of 22 transition metals missed by 0.4 eV per atom on average, and a compound carries its elements' errors in proportion.", "The states at the Fermi level are averaged over about 0.1 eV.", "r²SCAN can give a metal moments that are too large, or that the real one lacks, and can choose the wrong order."], "structure": {"origin_choice": 2, "cell": {"a": 6.136, "b": 8.216, "c": 9.584}, "sites": [["Li", "16c", 0, 0, 0], ["Mn", "16g", 0.125, 0.125, 0.4925], ["C", "16f", 0.125, 0.4392, 0.125]], "relaxed_in": "r²SCAN", "before_relaxation": {"source": "a calculated one, made by putting other elements into a structure from the Materials Project or the Crystallography Open Database and relaxing it with the learned potential PET-OMat", "space_group": "Fddd", "origin_choice": 2, "cell": {"a": 6.042, "b": 8.136, "c": 9.43}, "sites": [["Li", "16c", 0, 0, 0], ["Mn", "16g", 0.125, 0.125, 0.492], ["C", "16f", 0.125, 0.4401, 0.125]]}}, "values": {"formation_energy_eV_per_atom": -0.022, "energy_above_hull_meV_per_atom": 68, "cohesive_energy_eV_per_atom": 4.16, "band_gap_eV": 0.0, "states_at_fermi_level_per_eV_per_atom": 0.41, "unenhanced_sommerfeld_coefficient_mJ_per_K2_per_mol_of_atoms": 0.96, "density_g_per_cm3": 4.06, "volume_Å3_per_atom": 10.07, "magnetic_order": "antiferromagnetic", "kind_of_order_is_decided_in_this_method": true, "net_moment_μB_per_formula_unit": 0.0, "dimensions_of_bonding": 3, "is_polar": false, "nearest_neighbours_Å": {"Mn–C": 1.97, "Li–C": 2.11}, "neighbours": {"Li": "4 C (2 at 2.11 and 2 at 2.64 Å, the nearest two 180° apart), 4 Mn (2 at 2.52 and 2 at 2.65 Å) and 2 Li at 2.56 Å", "Mn": "4 C (2 at 1.97 and 2 at 1.99 Å), 4 Li (2 at 2.52 and 2 at 2.65 Å) and 3 Mn (1 at 2.54 and 2 at 2.57 Å) [MnC₄ tetrahedron, angles 99 to 125°]", "C": "4 Mn (2 at 1.97 and 2 at 1.99 Å) and 4 Li (2 at 2.11 and 2 at 2.64 Å)"}, "lowest_mixture_of_other_formulas": [{"formula": "Li4C3", "space_group": "C2/m", "share_of_atoms": 0.583, "formation_energy_eV_per_atom": -0.101, "structure_is_from": "OQMD"}, {"formula": "Mn4C", "space_group": "Pm-3m", "share_of_atoms": 0.417, "formation_energy_eV_per_atom": -0.076, "structure_is_from": "our own calculations"}], "energy_above_that_mixture_meV_per_atom": 68}, "notes_on_the_results": {"notes": ["Through its 4 C, Li shares edges with 2 Li and 4 Mn, and corners with 8 Li (Li–C–Li 85 to 158°) and 8 Mn. Through its 4 C, Mn shares edges with 4 Li and 3 Mn, and corners with 8 Li and 6 Mn (Mn–C–Mn 125 to 149°).", "The formation energy is relative to bcc Li, antiferromagnetic δ-Mn (lower in r²SCAN than its usual form) and graphite.", "Another structure of this formula, one from Alexandria in space group Pbcm, lies 9 meV per atom below the crystal. That structure has a formation energy of −0.031 eV per atom and 10.7 Å³ per atom, and is listed with 12 atoms in its primitive cell. On its own mesh of k-points, that structure's gap is zero in r²SCAN."]}, "run_times": {"relaxation_and_ground_state": ["r²SCAN single point, 2 runs (12 atoms, spin-polarised): 8 s (72 k-points) and 1.7 min (768 k-points) on 4 vCPUs.", "r²SCAN relaxation (12 atoms, 360 k-points, spin-polarised, 5 steps): 33 s on 4 vCPUs (Intel Xeon 6975P-C).", "r²SCAN relaxation (24 atoms, 180 k-points, spin-polarised, 7 steps): 36 s on 16 vCPUs (Intel Xeon Platinum 8488C).", "r²SCAN single point, 12 runs (12 atoms): from 9 s (72 k-points, spin-polarised) to 33 s (288 k-points, spin-polarised, light settings) on 4 vCPUs (Intel Xeon), summing to 4.5 min.", "r²SCAN single point, 14 runs (spin-polarised): from 7 s (12 atoms, 288 k-points, light settings) to 29 s (12 atoms, 720 k-points) on 16 vCPUs (Intel Xeon), summing to 3.9 min.", "r²SCAN relaxation, 5 runs (12 atoms, spin-polarised): from 15 s (288 k-points, 7 steps) to 41 s (360 k-points, 8 steps) on 16 vCPUs (Intel Xeon), summing to 2.1 min.", "r²SCAN single point with band energies (12 atoms, 720 k-points, bands at 367 k-points, spin-polarised): 34 s on 16 vCPUs (Intel Xeon).", "Together these used 2.4 vCPU-hours."]}}